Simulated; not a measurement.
{"formula": "La2Rh3Sn5", "space_group": "Ibam", "property": "electric field gradients and quadrupole couplings", "method": {"name": "r²SCAN", "program": "dft", "known_error": "In our tests on 74 crystals, none a known magnet or with a U, 83 quadrupole couplings lay typically 10% from the measured ones, but small ones can be far off, and in four salts with nearly degenerate d orbitals Fe's Mössbauer splittings were mostly 1.6 to 3 times too large."}, "notes": ["The gradients are for atoms at rest. Vzz is the tensor's principal value of largest size. A coupling is the size of eQVzz/h, for the isotope's tabulated quadrupole moment Q (Stone, IAEA, INDC(NDS)-0833, 2021). A site's number counts its element's sites in the structure's order.", "Spin–orbit coupling is left out, which can move the gradients at and beside Sn. In our tests it moved some heavy elements' by next to nothing, and Bi's in Bi₂Se₃ by over half.", "The gradients are those of the magnetic state, whose order, uneven filling of the orbitals or slight distortion can give a site a gradient or an asymmetry that the structure's symmetry forbids. Where it makes a site's atoms differ, the largest is given. An NQR line leaves out the hyperfine field of that order, which would split it."], "caution": "Some of these results are doubtful; see the notes after them.", "structure": {"cell": {"a": 10.927, "b": 12.909, "c": 6.456}, "sites": [["La", "8j", 0.2295, 0.3579, 0], ["Rh", "4a", 0, 0, 0.25], ["Rh", "8j", 0.1075, 0.6399, 0], ["Sn", "4b", 0.5, 0, 0.25], ["Sn", "8g", 0, 0.225, 0.25], ["Sn", "8j", 0.1642, 0.0891, 0]], "relaxed_in": "r²SCAN", "starting_structure": "a measured one from the Crystallography Open Database"}, "values": {"sites": {"La": {"Vzz_1e21_V_per_m2": 2.13, "asymmetry": 0.71, "Vzz_axis": "at 41° to its shortest bond (to Sn)", "isotope": "139La", "quadrupole_coupling_size_MHz": 10.6, "highest_NQR_line_MHz": 2.16}, "Rh1": {"Vzz_1e21_V_per_m2": -2.78, "asymmetry": 0.48}, "Rh2": {"Vzz_1e21_V_per_m2": -2.81, "asymmetry": 0.23}, "Sn1": {"Vzz_1e21_V_per_m2": 6.78, "asymmetry": 0.73}, "Sn2": {"Vzz_1e21_V_per_m2": 11.6, "asymmetry": 0.95}, "Sn3": {"Vzz_1e21_V_per_m2": -18.1, "asymmetry": 0.2}}}, "ground_state": {"method": "r²SCAN", "program": "dft", "energy_above_hull_meV_per_atom": 0, "magnetic_order": "antiferromagnetic", "kind_of_order_is_decided_in_this_method": false}, "notes_on_the_results": {"notes": ["At Rh1, Rh2, Sn1, Sn2 and Sn3, a coarser mesh of k-points may change the gradient by up to a quarter, or by 0.04 × 10²¹ V/m² where it is small.", "Where the asymmetry is near 1, Vzz's sign and axis say little.", "The remaining notes are on the crystal's structure and ground state.", "Learned potentials relaxed some other structures of this formula and put them higher, and DFT didn't calculate them, so one may still be lower.", "The magnetic order is undecided, since the lowest states are too close to rank with confidence. DFT often gives a metal weak moments that the real one lacks, so this one's may not be real."]}, "run_times": {"this_property": ["r²SCAN single point with electric field gradients, 2 runs (40 atoms, spin-polarised): 4.2 min (80 k-points) and 7.1 min (120 k-points) on 16 vCPUs (AMD EPYC)."]}}